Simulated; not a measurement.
{"formula": "Ni2InTaO6", "space_group": "R3", "property": "band gap", "method": {"name": "HSE06, without phonons or spin–orbit coupling, but for the values that name the coupling", "program": "dft", "known_error": "In our tests on 44 magnetic insulators of 3d metals, HSE06 missed the measured gap, mostly an edge of absorption, by 0.7 eV on average, and was usually too wide."}, "notes": ["The least direct gap is taken within one spin.", "HSE06's band edges were sought on its k-mesh, at points where the ground state's bands lie at or near their edges, and where its own levels pointed to a narrower gap. So a place that symmetry doesn't fix is usually taken from those bands, and is only rough.", "Excitations within a partly filled d shell can absorb light far below this gap.", "That is with the moments along c, and is only an estimate, since a magnet's band edges may be other states in the two methods.", "Coordinates of k are in the reciprocal axes of the conventional cell.", "The remaining notes are on the crystal's structure and ground state.", "r²SCAN+U can choose the wrong magnetic order, or give one to a crystal that really has none."], "values": {"band_gap_eV": 4.43, "gap_type": "between opposite spins", "valence_top_at": "near k = (0.53, −0.18, 0.62)", "conduction_bottom_at": "zone-boundary point k = (0, 0.5, 1)", "least_direct_gap_eV": 4.62, "least_direct_gap_at": "zone-boundary point k = (0, 0.5, 1)", "band_gap_with_spin_orbit_eV": 4.42, "sizes_of_the_largest_moments_within_atomic_spheres_μB": {"Ni": 1.7}}, "structure": {"cell": {"a": 5.21, "c": 14.154}, "sites": [["Ni", "3a", 0, 0, 0], ["Ni", "3a", 0, 0, 0.4992], ["In", "3a", 0, 0, 0.7072], ["Ta", "3a", 0, 0, 0.2025], ["O", "9b", 0.0112, 0.7142, 0.1029], ["O", "9b", 0.0229, 0.3419, 0.2645]], "relaxed_in": "r²SCAN+U (U = 2.4 eV on Ni)", "starting_structure": "a calculated one from the Alexandria database"}, "ground_state": {"method": "r²SCAN+U", "program": "dft", "energy_above_hull_meV_per_atom": 41, "band_gap_eV": 3.41, "band_gap_with_spin_orbit_eV": 3.4, "magnetic_order": "ferrimagnetic"}, "notes_on_the_results": {"notes": ["The valence top is in the spin of the positive moments, and the conduction bottom in the other.", "The gap with spin–orbit coupling is HSE06's, less the 0.01 eV that the coupling takes from the gap in r²SCAN+U on this structure.", "The remaining notes are on the crystal's structure and ground state.", "Its opposed Ni moments are equal, as in an antiferromagnet, and it counts as ferrimagnetic only because no symmetry relates their sites."]}, "run_times": {"this_property": ["HSE06 single point with band energies (10 atoms, 4×4×4 k-mesh, bands at 1 k-point, spin-polarised): 14 s on 16 vCPUs (AMD EPYC)."]}}